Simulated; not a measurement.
{"material": "amorphous SiO₂/largely crystalline HfO₂ with an oxide layer of 75% Na and 25% Dy", "family": "dipole layers between amorphous silica and largely crystalline hafnia", "design": {"dopant": "Na", "codopant": "Dy", "share": 25}, "added_cations_1e14_per_cm2": {"Dy": 1.81, "Na": 5.44}, "method": "Learned potentials made this structure. NEP89 quenched the two films, and PET-MAD relaxed them, and then, with every mass set to 25 u, melted the middle of the stack at 5000 K, held it at 3200 K for 4.5 ps, cooled it to 1400 K in 9 ps and then to 100 K, and relaxed it. r²SCAN in our DFT code at 500 eV (PAW, Γ point, dipole correction) then relaxed it for up to 12 steps, towards 0.12 eV/Å. Atoms tagged 0 stayed where the potentials put them, and those tagged 2 moved as one body. The undoped stacks' and crystalline oxides' values were calculated beforehand in our DFT code, with the same PAW files. A threshold shift is the vacuum step of a blank, which is the same stack with a layer of HfO₂, less this stack's. The learned potential is poor for open 4f shells, so it melted Y in place of Dy, and only the DFT relaxation tells the two apart. There Dy is trivalent, with its 4f electrons held in the core, so their levels are left out of the gap.", "check_against_measurements": "This method missed its check: for six elements, differences between mean shifts were 0.32 V off, where 0.25 was allowed and predicting no change gives 0.44. That supports a large change's direction, and not its size. The other quantities are unchecked. Measured with Dy alone, in other stacks: about −0.25 V from a 1 nm cap, of which an unknown share reached the interface (Van Elshocht et al., Journal of Vacuum Science and Technology B 27, 209, 2009). No measured shift was compared for Na.", "limits": "There is no silicon channel, gate metal or fixed charge, and the layer was put at the interface by hand. The potentials have no explicit long-range electrostatics. PET-MAD's energies favour large dipoles more than r²SCAN's do, so it probably exaggerates differences between layers. The slab's free faces can set its gap. The melt's height is fixed by an assumed volume for each oxide, which the added thickness mostly repeats.", "note": "This is one small glass. Its step scatters from glass to glass by 0.6 to 1.2 V, depending on the layer, so only the mean of many is a prediction. A state's shares are as our DFT code divides it among the atoms, and another division would give other shares.", "caution": "Some of these results are doubtful; see the notes after them.", "zero_of_the_shifts": "The blank only adds HfO₂ to HfO₂, which should shift nothing, yet its vacuum step lies 0.26 ± 0.05 V from that of the stack with no layer, for an unknown cause. So the zero of these shifts is unsure by about that much, and those from the blank were mostly more negative than the measured ones.", "threshold_shift_of_all_cells_V": {"mean": -1.34, "standard_error": 0.082, "cells": 127, "mean_from_the_stack_with_no_layer": -1.087}, "r2SCAN": {"vacuum_step_hafnia_less_silica_eV": -1.801, "slab_gap_eV": 3.429, "highest_filled_state_shares": {"O": 0.94, "Si": 0.04, "Hf": 0.01, "Na": 0.02, "Dy": 0.0}, "lowest_empty_state_shares": {"O": 0.4, "Si": 0.0, "Hf": 0.57, "Na": 0.02, "Dy": 0.0}, "threshold_shift_V": 1.254, "largest_force_left_eV_per_angstrom": 0.045, "dopants": {"Dy": {"effective_coordination_number": 5.45, "oxygen_bond_angstrom": 2.273, "share_of_its_oxygens_on_Si": 0.55, "share_of_its_oxygens_on_Hf": 0.55}, "Na": {"effective_coordination_number": 4.3, "oxygen_bond_angstrom": 2.435, "share_of_its_oxygens_on_Si": 0.57, "share_of_its_oxygens_on_Hf": 0.61}}, "Si_O_Si_bridges": 41, "oxygens_on_one_Si": 14, "O_O_bonds": 0}, "structure_from_the_learned_potentials": {"cell_angstrom": [10.5, 10.5, 28.0], "elements": "O O Si Si O O O O O Si O O O Si Si Si O O Si O Si O O Si O Si O Si O O O O O O O Si Si O Si O Si Si Si O O O Si Si O Si O O O O Si O O Si O O O O O O Si O O O O O Si O Hf O O O O Hf Hf Hf O O O O O Hf O Hf O Hf O O O O Hf Hf O O Hf O O O Hf Hf Hf O O O O Hf O O Hf O O Hf Hf O O O O O O O O Hf O Hf O O O O Hf O O O Hf Hf O Hf O O Hf O O Na Dy Na O Na Dy O Na O Na O O Na", "tags": "01011100010100111110101100111011011000000010000101000001101110110101001122121222111121212111222212121112122211222112112212211112111212212221121211111111111111", "positions_angstrom": [[4.548, 9.423, 6.048], [9.885, 3.582, 9.046], [1.286, 8.733, 8.657], [0.595, 2.566, 9.493], [4.965, 0.736, 12.859], [3.44, 1.26, 10.414], [8.358, 1.677, 8.218], [8.595, 7.397, 7.511], [8.01, 4.345, 7.323], [7.603, 6.128, 10.974], [7.079, 8.586, 5.558], [0.084, 1.569, 10.624], [4.397, 6.359, 8.435], [4.321, 5.8, 6.938], [5.214, 9.744, 12.271], [6.1, 1.827, 15.508], [8.834, 8.782, 9.843], [8.198, 4.908, 11.879], [9.809, 4.616, 12.444], [0.946, 1.65, 8.2], [9.314, 7.456, 8.963], [2.76, 8.645, 7.969], [5.929, 1.432, 9.471], [4.598, 5.407, 9.855], [8.089, 6.135, 5.332], [7.242, 4.876, 5.978], [6.6, 9.738, 11.326], [4.438, 2.162, 9.491], [3.853, 9.391, 11.387], [6.336, 0.711, 5.076], [6.024, 5.897, 10.553], [0.599, 4.951, 11.479], [6.229, 2.314, 7.115], [5.332, 8.656, 13.452], [3.24, 5.542, 10.766], [0.662, 1.818, 6.589], [0.393, 9.435, 5.982], [3.767, 2.085, 8.05], [6.037, 2.273, 5.518], [2.039, 2.406, 6.013], [8.977, 3.139, 7.787], [6.831, 1.205, 8.116], [2.66, 10.425, 10.998], [0.237, 0.528, 5.683], [6.647, 10.227, 7.495], [4.456, 2.57, 5.377], [3.451, 2.866, 6.632], [8.086, 9.051, 11.312], [1.895, 8.942, 5.54], [2.126, 4.381, 11.249], [9.952, 2.892, 6.504], [6.951, 3.549, 5.006], [3.434, 4.455, 6.914], [9.718, 8.455, 5.389], [8.378, 7.651, 5.924], [4.766, 3.754, 9.764], [1.897, 3.434, 9.922], [3.227, 8.516, 6.395], [7.59, 1.585, 14.812], [2.67, 3.583, 12.539], [1.819, 0.437, 12.359], [3.613, 6.975, 6.068], [5.283, 2.855, 14.59], [8.934, 1.737, 17.105], [6.135, 9.835, 5.997], [8.62, 6.205, 9.717], [0.512, 7.299, 8.833], [7.801, 7.509, 11.838], [0.296, 9.447, 7.595], [5.799, 5.492, 6.372], [9.024, 2.055, 15.475], [1.607, 9.61, 10.013], [1.509, 0.08, 21.464], [5.344, 8.835, 20.985], [9.268, 0.08, 19.119], [0.14, 0.084, 22.937], [8.965, 8.383, 17.714], [9.346, 1.83, 22.564], [1.508, 7.08, 21.463], [9.346, 8.829, 22.567], [9.938, 5.502, 13.746], [2.763, 0.002, 15.275], [3.659, 9.254, 17.735], [8.816, 3.687, 15.673], [5.389, 7.083, 22.943], [7.57, 7.056, 17.65], [8.2, 0.08, 22.993], [5.091, 5.269, 18.791], [2.62, 1.83, 21.181], [0.094, 5.178, 18.891], [5.579, 0.381, 15.894], [6.325, 2.487, 17.049], [0.141, 7.083, 22.938], [8.2, 3.581, 22.991], [4.093, 8.829, 22.568], [6.757, 7.081, 21.469], [6.514, 5.307, 17.225], [0.093, 5.336, 20.98], [2.262, 0.174, 17.18], [7.868, 1.831, 21.181], [3.062, 7.379, 15.651], [1.157, 8.86, 17.195], [7.942, 3.76, 17.57], [1.508, 3.581, 21.464], [5.167, 8.746, 18.851], [8.2, 7.08, 22.994], [5.389, 0.082, 22.942], [7.869, 5.332, 21.18], [3.755, 5.252, 17.267], [5.298, 1.974, 18.828], [7.871, 8.83, 21.181], [5.389, 3.582, 22.943], [4.093, 5.33, 22.569], [1.281, 5.299, 17.286], [1.318, 3.569, 19.31], [4.093, 1.829, 22.57], [10.328, 1.088, 12.496], [6.591, 7.087, 19.351], [0.094, 8.835, 20.981], [5.342, 5.335, 20.986], [3.655, 1.564, 17.78], [0.14, 3.582, 22.936], [2.948, 3.581, 22.991], [6.117, 8.329, 17.06], [4.054, 3.593, 19.108], [10.312, 1.72, 18.846], [6.591, 3.616, 19.304], [6.758, 0.08, 21.47], [6.089, 0.083, 19.207], [9.296, 3.499, 19.029], [8.997, 5.611, 17.732], [2.948, 0.08, 22.992], [2.54, 7.007, 17.484], [0.093, 1.835, 20.979], [2.622, 8.831, 21.177], [1.341, 0.094, 19.272], [9.345, 5.33, 22.566], [6.757, 3.581, 21.469], [5.342, 1.836, 20.985], [2.603, 3.456, 17.512], [1.101, 1.869, 17.304], [2.947, 7.08, 22.991], [10.477, 9.0, 18.859], [2.621, 5.331, 21.179], [10.191, 1.341, 14.629], [3.863, 5.078, 14.933], [4.576, 9.064, 15.386], [1.287, 8.607, 14.776], [9.653, 2.993, 12.661], [7.664, 10.365, 17.406], [3.314, 1.92, 13.876], [3.987, 7.033, 19.01], [6.784, 2.053, 12.506], [1.005, 7.078, 19.256], [7.822, 5.213, 14.259], [9.06, 10.039, 12.188], [2.634, 3.265, 15.566], [0.578, 4.387, 15.201]]}, "structure_after_r2SCAN": {"cell_angstrom": [10.5, 10.5, 28.0], "elements": "O O Si Si O O O O O Si O O O Si Si Si O O Si O Si O O Si O Si O Si O O O O O O O Si Si O Si O Si Si Si O O O Si Si O Si O O O O Si O O Si O O O O O O Si O O O O O Si O Hf O O O O Hf Hf Hf O O O O O Hf O Hf O Hf O O O O Hf Hf O O Hf O O O Hf Hf Hf O O O O Hf O O Hf O O Hf Hf O O O O O O O O Hf O Hf O O O O Hf O O O Hf Hf O Hf O O Hf O O Na Dy Na O Na Dy O Na O Na O O Na", "tags": "01011100010100111110101100111011011000000010000101000001101110110101001122121222111121212111222212121112122211222112112212211112111212212221121211111111111111", "positions_angstrom": [[4.548, 9.423, 6.048], [9.892, 3.59, 9.04], [1.286, 8.733, 8.657], [0.618, 2.597, 9.47], [5.041, 0.35, 12.801], [3.487, 1.268, 10.429], [8.358, 1.677, 8.218], [8.595, 7.397, 7.511], [8.01, 4.345, 7.323], [7.671, 6.054, 10.958], [7.079, 8.586, 5.558], [0.141, 1.577, 10.59], [4.397, 6.359, 8.435], [4.321, 5.8, 6.938], [5.225, 9.431, 12.055], [6.364, 1.47, 15.273], [8.896, 8.743, 9.793], [8.274, 4.799, 11.806], [9.837, 4.559, 12.481], [0.946, 1.65, 8.2], [9.337, 7.407, 8.939], [2.76, 8.645, 7.969], [5.948, 1.439, 9.482], [4.635, 5.416, 9.856], [8.089, 6.135, 5.332], [7.242, 4.876, 5.978], [6.625, 9.568, 11.146], [4.459, 2.179, 9.478], [3.886, 9.274, 11.103], [6.336, 0.711, 5.076], [6.078, 5.874, 10.542], [0.689, 4.955, 11.61], [6.229, 2.314, 7.115], [5.313, 8.223, 13.099], [3.294, 5.529, 10.798], [0.662, 1.818, 6.589], [0.393, 9.435, 5.982], [3.767, 2.085, 8.05], [6.037, 2.273, 5.518], [2.039, 2.406, 6.013], [8.977, 3.139, 7.787], [6.831, 1.205, 8.116], [2.716, 10.381, 10.899], [0.237, 0.528, 5.683], [6.647, 10.227, 7.495], [4.456, 2.57, 5.377], [3.451, 2.866, 6.632], [8.14, 8.957, 11.235], [1.895, 8.942, 5.54], [2.19, 4.359, 11.275], [9.952, 2.892, 6.504], [6.951, 3.549, 5.006], [3.434, 4.455, 6.914], [9.718, 8.455, 5.389], [8.378, 7.651, 5.924], [4.788, 3.763, 9.737], [1.905, 3.474, 9.914], [3.227, 8.516, 6.395], [7.871, 1.356, 14.571], [2.784, 3.504, 12.506], [1.911, 0.338, 12.285], [3.613, 6.975, 6.068], [5.517, 2.504, 14.383], [9.16, 1.302, 16.925], [6.135, 9.835, 5.997], [8.66, 6.148, 9.681], [0.512, 7.299, 8.833], [7.932, 7.434, 11.813], [0.296, 9.447, 7.595], [5.799, 5.492, 6.372], [9.294, 1.712, 15.334], [1.575, 9.636, 9.982], [1.815, -0.327, 21.2], [5.65, 8.427, 20.72], [9.554, -0.359, 18.888], [0.447, -0.323, 22.672], [9.248, 7.962, 17.441], [9.652, 1.422, 22.3], [1.814, 6.673, 21.198], [9.652, 8.421, 22.302], [9.82, 5.389, 13.823], [3.031, -0.347, 15.05], [3.941, 8.857, 17.486], [9.18, 3.326, 15.584], [5.695, 6.676, 22.678], [7.844, 6.656, 17.282], [8.507, -0.328, 22.728], [5.39, 4.884, 18.517], [2.927, 1.423, 20.916], [0.397, 4.78, 18.642], [5.944, -0.017, 15.633], [6.591, 2.124, 16.81], [0.448, 6.676, 22.673], [8.507, 3.173, 22.727], [4.4, 8.422, 22.303], [7.064, 6.673, 21.204], [6.796, 4.889, 16.944], [0.4, 4.929, 20.715], [2.535, -0.222, 16.949], [8.175, 1.423, 20.916], [3.326, 7.008, 15.403], [1.43, 8.47, 16.934], [8.232, 3.378, 17.416], [1.815, 3.173, 21.199], [5.479, 8.34, 18.564], [8.506, 6.672, 22.729], [5.696, -0.325, 22.677], [8.176, 4.924, 20.915], [4.033, 4.868, 17.022], [5.588, 1.564, 18.559], [8.178, 8.422, 20.916], [5.696, 3.175, 22.679], [4.399, 4.922, 22.305], [1.551, 4.925, 17.029], [1.638, 3.183, 19.062], [4.4, 1.422, 22.305], [10.414, 0.987, 12.413], [6.918, 6.696, 19.039], [0.4, 8.427, 20.716], [5.649, 4.928, 20.721], [3.943, 1.163, 17.527], [0.447, 3.174, 22.671], [3.254, 3.174, 22.727], [6.366, 7.93, 16.75], [4.369, 3.198, 18.843], [10.583, 1.288, 18.608], [6.889, 3.205, 19.069], [7.064, -0.328, 21.205], [6.382, -0.323, 18.94], [9.621, 3.079, 18.828], [9.235, 5.221, 17.638], [3.255, -0.327, 22.727], [2.837, 6.63, 17.236], [0.4, 1.428, 20.714], [2.928, 8.423, 20.912], [1.625, -0.326, 19.021], [9.651, 4.923, 22.301], [7.063, 3.173, 21.204], [5.648, 1.428, 20.721], [2.885, 3.071, 17.296], [1.372, 1.466, 17.079], [3.254, 6.673, 22.726], [10.756, 8.57, 18.594], [2.927, 4.923, 20.914], [10.473, 1.026, 14.492], [3.978, 4.778, 14.598], [4.812, 8.726, 15.106], [1.496, 8.226, 14.534], [9.789, 2.916, 12.698], [7.944, 9.915, 17.113], [3.458, 1.651, 13.698], [4.297, 6.64, 18.757], [6.94, 1.379, 12.14], [1.321, 6.679, 19.009], [7.677, 4.288, 14.148], [9.025, 10.04, 12.093], [2.841, 2.924, 15.357], [0.785, 4.117, 14.95]]}, "notes_on_the_results": {"known_limit": "Where our DFT code holds a lanthanide's 4f shell in the core, it uses pslibrary's PAW files with an added f projector. That projector was set by agreement with VASP, so a repeat in VASP isn't wholly independent. "}, "run_times": ["melt and quench of 2 cells with the learned potential PET-MAD, 64 runs (158 atoms): 2,603 to 5,170 s each on 4 vCPUs (AMD EPYC, Intel Xeon).", "r²SCAN relaxation in our DFT code, 127 runs (158 atoms): 119 to 779 s each on 16 vCPUs (AMD EPYC, Intel Xeon).", "HSE06 single point in our DFT code, 4 runs (158 atoms): 431 to 1,361 s each on 16 vCPUs (AMD EPYC, Intel Xeon)."]}